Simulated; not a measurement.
{"formula": "FePO4·H2O", "space_group": "C2/c", "property": "lattice thermal conductivity", "of": {"temperature_K": 600}, "method": {"name": "the phonons' Boltzmann equation with three-phonon, four-phonon and isotope scattering but none by spins, and wave-like tunnelling between branches, on forces from r²SCAN+U", "program": "The DFT code, phono3py 4.13 and FourPhonon 1.3, with our own scripts for the force constants", "known_error": "In our test of r²SCAN near 300 K on 7 crystals with such strongly damped phonons, it was typically a factor of 1.4 from the measured value, and mostly too low. None of those was a metal or a magnet, or held hydrogen."}, "notes": ["The crystal is taken as perfectly ordered, and any mixing of its elements on one kind of site, as in a solid solution, would usually lower the conductivity, and greatly if their masses differ widely.", "The conductivity is a mean over directions, for the perfect lattice as it is at 0 K, whether or not that survives to this temperature.", "The force constants were fitted to the forces in 40 randomly displaced supercells, with Born charges found by perturbation theory with PBEsol+U, on the crystal as relaxed in that, with a U of 3.5 eV on Fe.", "The forces are those of the antiferromagnetic state that was calculated, at 0 K. Heat that the spins carry is left out, and so is their scattering of phonons. That scattering would lower the lattice's part, above all where the spins are disordered. In our test at 300 K, MnF₂, MnO and MnTe, and NiO and Fe₂O₃ with a U, came out at 0.7 to 1.4 times their measured conductivities, but Cr₂O₃ at 3.4 times.", "The strongest bonds set the cubic forces' share, which says little of a loosely held atom.", "The carriers' medians are weighted by the heat that each mode carries, and that of the free path needn't be the product of the other two. These medians follow whichever modes still carry the heat, so more scattering can raise them.", "Branches are counted from the lowest at each wavevector.", "The phonons' mesh has 350 wavevectors, and a listed mode's share of the heat is that of all its equivalent wavevectors together. The modes nearest Γ also stand for the longer waves that the mesh misses, so their shares, and those of the lowest frequencies, depend on the mesh. The four-phonon rates are sampled at random, so the lifetime and share of a mode that is scattered mostly that way can be far off.", "Tunnelling between branches is in the conductivity, and is left out of the shares of the heat and of the medians.", "Hydrogen's zero-point motion is large, and its effect on the force constants is left out. In our test, r²SCAN gave LiH 1.5 times its measured conductivity, and NaH 3 times a pressed pellet's.", "An element's sites are numbered in the order in which the structure lists them.", "The heat capacity and the diffusivity too are the vibrations' alone.", "Wavevectors q are in the reciprocal axes of the conventional cell.", "The remaining notes are on the crystal's structure and ground state.", "In our tests on oxides, the gap in r²SCAN with a U missed measured ones by 0.5 eV on average, and was about as often too wide as too narrow.", "r²SCAN+U can choose the wrong magnetic order, or give one to a crystal that really has none."], "caution": "Some of these results are doubtful; see the notes after them.", "values": {"conductivity_W_per_m_K": 2.9, "conductivity_by_axis_W_per_m_K": {"a": 3.5, "b": 3.0, "c": 2.8}, "principal_conductivities_W_per_m_K": [2.0, 3.0, 3.7], "isotopically_pure_conductivity_W_per_m_K": 2.9, "conductivity_in_100_nm_grains_W_per_m_K": 2.6, "conductivity_by_axis_within_one_100_nm_grain_W_per_m_K": {"a": 3.3, "b": 2.7, "c": 2.5}, "frequency_below_which_heat_is_carried_in_100_nm_grains_cm-1": {"50%": 88, "90%": 322}, "percent_of_heat_by_the_lowest_three_branches_in_100_nm_grains": 67, "lattice_thermal_diffusivity_mm2_per_s": 0.89, "isochoric_heat_capacity_MJ_per_m3_K": 3.27, "heat_carriers": {"median_free_path_nm": 8.2, "median_speed_km_per_s": 3.3, "median_lifetime_ps": 2.4, "percent_of_heat_capacity_that_carries_half_the_heat": 1.1}, "frequency_below_which_heat_is_carried_cm-1": {"50%": 80, "90%": 298}, "percent_of_heat_by_frequency_cm-1": {"0 to 50": 22, "50 to 100": 40, "100 to 150": 16, "150 to 200": 8, "200 to 250": 3, "250 to 300": 2, "300 to 350": 3, "350 to 400": 2, "400 to 450": 0, "450 to 500": 0, "over 500": 5}, "percent_of_heat_by_branch": {"1": 24, "2": 25, "3": 22, "4": 5, "5": 2, "6": 2, "7 to 54": 20}, "modes_that_carry_the_most_heat": [{"branch": 3, "at": "q = (0, 1/5, 0)", "equivalent_wavevectors": 2, "frequency_cm-1": 54, "speed_km_per_s": 6.1, "lifetime_ps": 7.6, "percent_of_heat": 3.3}, {"branch": 3, "at": "q = (0, 0, 1/5)", "equivalent_wavevectors": 2, "frequency_cm-1": 57, "speed_km_per_s": 6.2, "lifetime_ps": 6.8, "percent_of_heat": 3.1}, {"branch": 2, "at": "q = (1/7, 1/5, 0)", "equivalent_wavevectors": 4, "frequency_cm-1": 49, "speed_km_per_s": 4.3, "lifetime_ps": 6.0, "percent_of_heat": 2.1}, {"branch": 2, "at": "q = (1/7, 0, 0)", "equivalent_wavevectors": 2, "frequency_cm-1": 34, "speed_km_per_s": 4.2, "lifetime_ps": 11, "percent_of_heat": 2.0}, {"branch": 1, "at": "q = (0, 1/5, 0)", "equivalent_wavevectors": 2, "frequency_cm-1": 32, "speed_km_per_s": 3.9, "lifetime_ps": 11, "percent_of_heat": 1.9}, {"branch": 1, "at": "q = (0, 1/5, 1/5)", "equivalent_wavevectors": 4, "frequency_cm-1": 45, "speed_km_per_s": 3.3, "lifetime_ps": 8.3, "percent_of_heat": 1.8}, {"branch": 2, "at": "q = (0, 1/5, 0)", "equivalent_wavevectors": 2, "frequency_cm-1": 33, "speed_km_per_s": 3.9, "lifetime_ps": 9.7, "percent_of_heat": 1.7}, {"branch": 1, "at": "q = (1/7, 1/5, 0)", "equivalent_wavevectors": 4, "frequency_cm-1": 36, "speed_km_per_s": 3.3, "lifetime_ps": 8.3, "percent_of_heat": 1.7}], "heat_capacity_weighted_anharmonic_linewidth_percent_of_frequency": 5.6, "that_linewidth_without_four_phonon_scattering_percent": 3.2, "cubic_forces_at_classical_thermal_displacements_percent_of_harmonic": 21, "four_phonon_percent_of_heat_carrying_phonons_scattering": 26, "tunnelling_percent_of_conductivity": 26}, "structure": {"cell": {"a": 6.66, "b": 7.822, "c": 7.408, "beta": 114.51}, "sites": [["Fe", "4c", 0.25, 0.25, 0], ["H", "8f", 0.0928, 0.0395, 0.7034], ["P", "4e", 0, 0.42, 0.25], ["O", "4e", 0, 0.8857, 0.25], ["O", "8f", 0.0281, 0.3091, 0.0924], ["O", "8f", 0.2075, 0.4657, 0.8458]], "relaxed_in": "r²SCAN+U (U = 2.5 eV on Fe)", "starting_structure": "a calculated one from the Materials Project"}, "ground_state": {"method": "r²SCAN+U", "program": "dft", "energy_above_hull_meV_per_atom": 0, "magnetic_order": "antiferromagnetic"}, "notes_on_the_results": {"notes": ["The direction of the lowest principal value lies 19° from the normal to a and b.", "The conductivity would be 32% higher without four-phonon scattering, and unchanged in the relaxation-time approximation.", "Our own correction for the longest sound waves, which phono3py's mesh samples poorly, gives 11% of the conductivity.", "The grains' walls are taken to scatter every phonon. The conductivity in grains includes 0.76 W/(m K) of tunnelling, which was calculated again with the walls' scattering added to the modes' widths. The values by axis within one grain include tunnelling.", "Tunnelling isn't calculated again for the mean values without four-phonon scattering and with one isotope of each element, but is held at 0.76 W/(m K).", "By the fitted force constants, the lowest optical mode at Γ is 90 cm⁻¹, with 87% of its kinetic energy on O (61% on O2 and 20% on O3) and 12% on P; and the lowest mode of the waves that double the cell, at q = (0, 0, 1/2), is 66 cm⁻¹, with 56% of its kinetic energy on O (34% on O2 and 18% on O3), 22% on Fe and 21% on P. A mode can be low because its atoms are heavy, so these shares needn't show which atom is held most loosely.", "At 600 K its phonons are strongly damped. Heat then also shifts their frequencies, which is left out, and can change the value by a third or more.", "A separate calculation of its harmonic spectrum, by frozen waves, found no imaginary mode at its own wavevectors."]}, "run_times": {"this_property": ["Drawing of randomly displaced supercells: 3 s on 4 vCPUs (AMD EPYC).", "r²SCAN+U single point, 44 runs (spin-polarised): from 17 s (144 atoms, 2 k-points) to 79 s (180 atoms, 2×2×2 k-mesh) on 16 vCPUs (AMD EPYC), summing to 25 min.", "PBEsol+U single point, 2 runs (36 atoms, spin-polarised): 9 s (36 k-points) and 16 s (120 k-points) on 16 vCPUs (AMD EPYC).", "PBEsol+U relaxation (36 atoms, 36 k-points, spin-polarised, 8 steps): 18 s on 16 vCPUs (AMD EPYC).", "PBEsol+U single point with band energies, 3 runs (36 atoms, 120 k-points, spin-polarised): from 17 s (bands at 17 k-points) to 40 s (bands at 89 k-points) on 16 vCPUs (AMD EPYC), summing to 76 s.", "PBEsol+U DFPT permittivity and Born charges with their ground state (36 atoms, 48 k-points, further k-points of its own for the field's response, spin-polarised): 52 s on 16 vCPUs (AMD EPYC).", "phono3py and FourPhonon, phonon Boltzmann transport with three-phonon scattering and randomly sampled four-phonon processes, after a fit of force constants to given forces (18 atoms, 350 three-phonon q-points): 6.0 min on 16 vCPUs (AMD EPYC).", "Together these used 9.2 vCPU-hours."]}}